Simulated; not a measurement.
{"formula": "K2Mn3S4", "space_group": "P2/c", "property": "surface energy and band edges", "of": {"face": "(1 0 0)", "terminations": ["half a plane of K, with 2 S at 1.94 Å beneath it as cut", "half a plane of K, with 2 S at 1.94 Å beneath it as cut"]}, "method": {"name": "r²SCAN on a slab, with HSE06 for the band edges that are marked so", "program": "dft", "known_error": "Magnets with a gap are untested, and on ten faces of other crystals ionisation energies were on average 0.8 eV too low in r²SCAN and 0.4 eV off in HSE06, and up to 1.7 and 1.1 too low."}, "notes": ["The slab was started in the crystal's magnetic order, and no other was tried at the face.", "The moments are sizes, for each element's outermost atoms, however deep those lie. Each is within a sphere whose radius is about 0.4 of its atom's shortest bond, so a change in that bond at the face changes the value by that alone.", "The cut leaves half of one plane on each side, and a face that ends in a whole plane can have very different values.", "The cut breaks 25.3 K–S (3.31 to 3.57 Å) bonds per nm², for the two new faces together.", "The slab's two sides end in the same planes, but their atoms may lie differently, so its energy and stress are their means, and any pair of numbers has one for each.", "The slab's atoms weren't shaken in DFT, so any distortion that orders the orbitals at the face may have been missed. In our tests with a U on six faces whose ions have a choice of orbitals, shaking lowered two surface energies, by 12 and 23%.", "The slab is bare and stoichiometric. A learned potential (PET-OMat) chose its cut and starting positions, from which r²SCAN relaxed it, with its middle held. A reconstruction may have been missed.", "The remaining notes are on the crystal's structure and ground state.", "r²SCAN can choose the wrong magnetic order, or give one to a crystal that really has none."], "caution": "The crystal's structure or ground state is in some doubt; see the notes after the results.", "values": {"mean_surface_energy_J_per_m2": 0.32, "ionisation_energy_eV": [2.33, 2.33], "electron_affinity_eV": [0.2, 0.2], "ionisation_energy_hse06_eV": [3.06, 3.06], "electron_affinity_hse06_eV": [-0.3, -0.3], "mean_tensile_surface_stress_averaged_over_directions_N_per_m": -0.3, "outer_atoms_move_out_from_slab_middle_A": [{"K": -0.56}, {"K": -0.56}], "moment_within_spheres_of_topmost_atoms_μB": [{"Mn": 3.99}, {"Mn": 3.99}], "their_moment_within_spheres_in_the_crystal_μB": [{"Mn": 3.99}, {"Mn": 3.99}]}, "structure": {"cell": {"a": 7.211, "b": 5.718, "c": 11.077, "beta": 112.48}, "sites": [["K", "2a", 0, 0, 0], ["K", "2e", 0, 0.4872, 0.25], ["Mn", "2f", 0.5, 0.7504, 0.25], ["Mn", "4g", 0.4994, 0.2499, 0.0134], ["S", "4g", 0.291, 0.0236, 0.8307], ["S", "4g", 0.2912, 0.4756, 0.5653]], "relaxed_in": "r²SCAN", "starting_structure": "a calculated one from the Materials Project", "slab": {"atoms": 54, "thickness_A": 20.0, "surface_cell": {"a": 5.72, "b": 11.08, "gamma": 90.0}}}, "ground_state": {"method": "r²SCAN", "program": "dft", "energy_above_hull_meV_per_atom": 0, "magnetic_order": "antiferromagnetic"}, "notes_on_the_results": {"notes": ["The remaining notes are on the crystal's structure and ground state.", "Without a U, the gap in r²SCAN of a compound with moments on an open d shell can be several times too narrow."]}, "run_times": {"this_property": ["The learned potential PET-OMat, first guess at the structure, which DFT may not use (18 atoms): 14 s on 4 vCPUs (Intel Xeon).", "The learned potential PET-OMat, screening and relaxations of candidate slabs, 4 runs: from 2.5 min (at most 96 atoms, 1 face) to 5.2 min (at most 96 atoms, 16 faces) on 16 vCPUs (AMD EPYC), summing to 14 min.", "r²SCAN single point, 19 runs (spin-polarised): from 24 s (36 atoms, 6 k-points, cell with vacuum) to 7.6 min (54 atoms, 60 k-points, cell with vacuum) on 16 vCPUs (AMD EPYC), summing to 42 min.", "r²SCAN single point, 2 runs (18 atoms, 32 k-points, spin-polarised): 31 to 33 s each on 4 vCPUs (AMD EPYC).", "r²SCAN relaxation in a fixed cell, 9 runs (spin-polarised, cell with vacuum): from 37 s (36 atoms, 6 k-points, 4 steps) to 7.2 min (54 atoms, 28 k-points, 7 steps) on 16 vCPUs (AMD EPYC), summing to 30 min.", "r²SCAN single point with band energies, 3 runs (spin-polarised, cell with vacuum): from 2.8 min (54 atoms, 8 k-points, bands at 22 k-points) to 7.3 min (108 atoms, 6 k-points, bands at 17 k-points) on 16 vCPUs (AMD EPYC), summing to 16 min.", "r²SCAN single point with band energies (18 atoms, 18 k-points, bands at 1 k-point, spin-polarised): 24 s on 4 vCPUs (AMD EPYC).", "HSE06 single point with band energies (18 atoms, 18 k-points, bands at 4 k-points, spin-polarised): 42 s on 16 vCPUs (AMD EPYC).", "HSE06 single point, 4 runs (spin-polarised, cell with vacuum): from 2.8 min (36 atoms, 6 k-points) to 6.4 min (36 atoms, 8 k-points) on 16 vCPUs (AMD EPYC), summing to 20 min.", "Together these used 33 vCPU-hours.", "These runs were for 5 cuts of its faces together."]}}